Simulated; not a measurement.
{"formula": "Cu2ZnSnS4", "space_group": "I-42m", "property": "vacancy", "of": {"defect": "Cu vacancy", "charge": 0}, "method": {"name": "r²SCAN supercell, relaxed in a fixed cell", "program": "dft", "known_error": "In 25 pure metals the vacancy's energy was 0.3 eV from the measured one on average and up to 1.1 eV off, and five vacancies other than O's in compounds with a gap were 0.2 to 1.1 eV too low; no alloy or metallic compound was checked, and of magnetic compounds only two oxides, whose O vacancies were 0.3 and 0.9 eV too high."}, "notes": ["It is in a supercell of 64 atoms that repeats every 10.8 Å.", "In the compound the chemical potential of Cu is at most its element's, and wherever it is lower, the vacancy costs less by as much.", "This functional tends to spread holes that may really be localised, with a distortion and a deep level, and no starting structure was made to localise a single one.", "Only the neutral defect was calculated, though in a crystal with a gap a charged one may cost less.", "The values leave out spin–orbit coupling.", "The remaining notes are on the crystal's structure and ground state.", "r²SCAN puts Cu's and Ag's filled d levels too high, so such a compound's gap is typically 0.6 to 1.1 eV too narrow, and can close."], "caution": "Some of these results are doubtful; see the notes after them.", "values": {"formation_energy_with_its_atom_put_in_its_element_eV": 0.62, "the_same_with_no_atom_moved_eV": 0.76, "element_as": "fcc Cu (space group Fm-3m)", "change_of_net_moment_muB": null}, "structure": {"cell": {"a": 5.404, "c": 10.855}, "sites": [["Cu", "4d", 0, 0.5, 0.25], ["Zn", "2a", 0, 0, 0], ["Sn", "2b", 0, 0, 0.5], ["S", "8i", 0.2424, 0.2424, 0.1328]], "relaxed_in": "r²SCAN", "starting_structure": "a calculated one from the Materials Project"}, "ground_state": {"method": "r²SCAN", "program": "dft", "energy_above_hull_meV_per_atom": 5, "magnetic_order": "none"}, "notes_on_the_results": {"notes": ["Relaxing moves the nearest atoms: 4 S by 0.04 Å inwards.", "It has no moment in this cell, where both spins share an odd number of electrons equally, though a lone vacancy would have at least one unpaired. The crystal's gap in r²SCAN is 0.33 eV, and the vacancy leaves 1.0 holes in the valence band or near it. Electrons or holes crowd the band of so small a cell, and an estimate of that, 0.12 eV, has been taken off the energy. Even so, the vacancy's energy can lie 0.5 eV from a lone one's.", "A learned potential (PET-OMat) gave DFT its first guess, and found no other low minimum by pushing the atoms around this vacancy. Two further starting structures for DFT had a new bond between two of the vacancy's anions. Those gave no clearly lower form."]}, "run_times": {"this_property": ["The learned potential PET-OMat, relaxations of a supercell with a vacancy (63 atoms, 1 defect position): 37 s on 16 vCPUs (AMD EPYC).", "r²SCAN relaxation in a fixed cell, 4 runs (16 k-points): from 35 s (64 atoms, 4 steps) to 2.4 min (63 atoms, 8 steps) on 16 vCPUs (AMD EPYC), summing to 5.2 min.", "r²SCAN single point, 8 runs (63 atoms): from 25 s (16 k-points) to 2.0 min (16 k-points, spin-polarised) on 16 vCPUs (AMD EPYC), summing to 9.9 min.", "r²SCAN single point (8 atoms, 128 k-points): 11 s on 4 vCPUs (AMD EPYC).", "Together these used 4.2 vCPU-hours.", "Its runs, timed or not, include those on the perfect crystal, but not any shared ones behind its element's energy."]}}